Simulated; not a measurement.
{"formula": "RbScSe4", "space_group": "P4/nbm", "property": "electric field gradients and quadrupole couplings", "method": {"name": "r²SCAN+rVV10", "program": "dft", "known_error": "In our tests on 74 crystals, 83 quadrupole couplings of various elements lay typically 10% from the measured ones, and within 25% four times in five, though small ones can be far off."}, "notes": ["The gradients are for atoms at rest. Vzz is the tensor's principal value of largest size. A coupling is the size of eQVzz/h, for the isotope's tabulated quadrupole moment Q (Stone, IAEA, INDC(NDS)-0833, 2021)."], "caution": "The crystal's structure or ground state is in some doubt; see the notes after the results.", "structure": {"origin_choice": 2, "cell": {"a": 6.079, "c": 8.384}, "sites": [["Rb", "2a", 0.25, 0.25, 0], ["Sc", "2b", 0.25, 0.25, 0.5], ["Se", "8m", 0.1102, 0.8898, 0.3083]], "relaxed_in": "r²SCAN+rVV10", "starting_structure": "a calculated one, made by putting other elements into a structure from the Materials Project or the Crystallography Open Database and relaxing it with the learned potential PET-OMat"}, "values": {"sites": {"Rb": {"Vzz_1e21_V_per_m2": -4.29, "asymmetry": 0.0, "isotope": "87Rb", "quadrupole_coupling_size_MHz": 13.9, "highest_NQR_line_MHz": 6.93}, "Sc": {"Vzz_1e21_V_per_m2": 1.23, "asymmetry": 0.0, "Vzz_axis": "along c", "isotope": "45Sc", "quadrupole_coupling_size_MHz": 6.53, "highest_NQR_line_MHz": 1.4}, "Se": {"Vzz_1e21_V_per_m2": 52.2, "asymmetry": 0.18}}}, "ground_state": {"method": "r²SCAN+rVV10", "program": "dft", "energy_above_hull_meV_per_atom": 19, "magnetic_order": "none"}, "notes_on_the_results": {"notes": ["The remaining notes are on the crystal's structure and ground state.", "In r²SCAN+rVV10, a gap as narrow as this crystal's is often half the real one, or less."]}, "run_times": {"this_property": ["r²SCAN+rVV10 single point with electric field gradients (12 atoms, 108 k-points): 31 s on 4 vCPUs (Intel Xeon)."]}}